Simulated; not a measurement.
{"formula": "Tl2CdMnCl6", "space_group": "R-3", "property": "relaxed structure and formation energy", "method": {"name": "r²SCAN+U+rVV10 (U = 1.7 eV on Mn)", "program": "our DFT code", "known_error": "On oxides and halides with a U in our tests, it missed measured formation enthalpies by 0.03 eV per atom and volumes by 2% on average. Its competing phases and elements may have used any of our builds. Put on one zero, their energies agreed within 0.13 meV per atom in nine of ten, but about one magnetic run in fifty ended in another state."}, "notes": ["A learned potential took the relaxation's first steps, and DFT finished it. No distortion of lower symmetry was looked for, except any that an order of spins or orbitals brings, so the crystal may be unstable against one.", "The values with spin–orbit coupling rest on a further run, with no atom moved and the spins started along c. All the others leave it out. In our tests on six compounds, our DFT code and VASP differed by 0.01 eV per atom on average in the coupling's effect on the formation energy.", "The hull is built from a list of measured and predicted phases of these elements, in the same method. Most of those were relaxed by a learned potential and then loosely by DFT, which in a few left the potential's cell as it was.", "The energies of the metals with a U, and of O₂, F₂ and Cl₂, each have a shift that is fitted to measured formation enthalpies.", "Through its 9 Cl, Tl shares faces with 1 Cd and 1 Mn, edges with 6 Tl, 3 Cd and 3 Mn, and corners with 6 Tl. Through its 6 Cl, Cd shares faces with 2 Tl, edges with 6 Tl, and corners with 6 Mn. Through its 6 Cl, Mn shares faces with 2 Tl, edges with 6 Tl, and corners with 6 Cd.", "The formation energy is relative to hcp Tl, hcp Cd, Mn's fitted energy and Cl₂'s fitted energy.", "Our list of phases has no other structure of this formula, so none was compared.", "Its gap is called direct or indirect in the zone of the magnetic cell, which is twice as large as the crystal's primitive cell and folds its bands.", "In our tests on five chlorides and bromides, the gap in r²SCAN with a U was up to 1.5 eV too narrow.", "r²SCAN+U+rVV10 can choose the wrong magnetic order, or give one to a crystal that really has none."], "structure": {"cell": {"a": 7.205, "c": 17.186}, "sites": [["Tl", "6c", 0, 0, 0.2513], ["Cd", "3a", 0, 0, 0], ["Mn", "3b", 0, 0, 0.5], ["Cl", "18f", 0.0072, 0.4468, 0.2491]], "relaxed_in": "r²SCAN+U+rVV10 (U = 1.7 eV on Mn)", "before_relaxation": {"source": "a calculated one from the Alexandria database", "space_group": "R-3", "cell": {"a": 7.304, "c": 17.512}, "sites": [["Tl", "6c", 0, 0, 0.253], ["Cd", "3a", 0, 0, 0], ["Mn", "3b", 0, 0, 0.5], ["Cl", "18f", 0.01, 0.4483, 0.2487]]}}, "values": {"formation_energy_eV_per_atom": -1.372, "energy_above_hull_meV_per_atom": 25, "band_gap_eV": 3.06, "gap_is_direct": true, "least_direct_gap_eV": 3.06, "density_g_per_cm3": 5.09, "volume_Å3_per_atom": 25.75, "magnetic_order": "antiferromagnetic", "kind_of_order_is_decided_in_this_method": true, "net_moment_μB_per_formula_unit": 0.0, "formation_energy_with_spin_orbit_eV_per_atom": -1.333, "band_gap_with_spin_orbit_eV": 3.06, "dimensions_of_bonding": 3, "is_polar": false, "nearest_neighbours_Å": {"Mn–Cl": 2.51, "Cd–Cl": 2.6, "Tl–Cl": 3.19}, "neighbours": {"Tl": "9 Cl (3 at 3.19, 3 at 3.53 and 3 at 3.60 Å) [3 more Cl at 4.01 Å]", "Cd": "6 Cl at 2.60 Å [CdCl₆ octahedron]", "Mn": "6 Cl at 2.51 Å [MnCl₆ octahedron]", "Cl": "1 Mn at 2.51 Å, 1 Cd at 2.60 Å (Mn–Cl–Cd 162°) and 3 Tl (1 at 3.19, 1 at 3.53 and 1 at 3.60 Å)"}, "lowest_mixture_of_other_formulas": [{"formula": "TlCdCl3", "space_group": "Pnma", "share_of_atoms": 0.5, "formation_energy_eV_per_atom": -1.313, "structure_is_from": "the Materials Project"}, {"formula": "TlMnCl3", "space_group": "Pnma", "share_of_atoms": 0.5, "formation_energy_eV_per_atom": -1.48, "structure_is_from": "the Materials Project"}], "energy_above_that_mixture_meV_per_atom": 25}, "notes_on_the_results": {"notes": ["Occupations of the d shells' natural orbitals, out of 1 for each spin, with U = 1.7 eV on Mn: Mn, majority 1.00 × 3, 0.99 × 2 and minority 0.10, 0.09, 0.03 × 3."]}, "run_times": {"relaxation_and_ground_state": ["The learned potential PET-OMat, first guess at the structure, which DFT may not use (10 atoms): 7 s on 4 vCPUs (Intel Xeon).", "Our DFT code, r²SCAN+U+rVV10 single point, 4 runs (spin-polarised): from 10 s (10 atoms, 32 k-points, light settings) to 15 s (10 atoms, 50 k-points) on 4 vCPUs (Intel Xeon), summing to 50 s.", "Our DFT code, r²SCAN+U+rVV10 single point, 2 runs (20 atoms, 16 k-points, spin-polarised, light settings): 11 to 16 s each on 16 vCPUs (Intel Xeon).", "Our DFT code, r²SCAN+U+rVV10 relaxation, 4 runs (spin-polarised): from 9 s (10 atoms, 50 k-points, 5 steps) to 28 s (20 atoms, 108 k-points, 3 steps) on 16 vCPUs, summing to 64 s.", "Our DFT code, r²SCAN+U+rVV10 single point with band energies, 3 runs (20 atoms, spin-polarised): from 8 s (12 k-points, bands at 11 k-points) to 65 s (108 k-points, bands at 72 k-points) on 16 vCPUs, summing to 85 s.", "Our DFT code, r²SCAN+U+rVV10+SOC single point with band energies (20 atoms, 12 k-points, bands at 11 k-points): 23 s on 16 vCPUs (Intel Xeon).", "Together these used 57 vCPU-minutes."]}}